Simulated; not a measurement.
{"formula": "NaCl", "space_group": "Fm-3m", "property": "the optical frequencies, with the atoms that move in each", "method": {"name": "lattice dynamics at Γ, starting from the crystal as relaxed in revPBE", "program": "our DFT code", "run_in": "revPBE", "as_run": ["Our DFT code calculated the vibrations at Γ by perturbation theory in revPBE, for the relaxed crystal."], "in_general": "The harmonic frequencies at the zone centre of the primitive cell are calculated in the ground state's own method and magnetic order, for a metal or an insulator. They leave out the longitudinal shift, anharmonicity and the rest of the zone, so they can't show that a crystal is stable. Against 15 or more crystals' measurements, r²SCAN's and HSE06's highest frequency was typically 2 or 3% off, more if soft. Our DFT code gives the force constants, or VASP the forces on displaced atoms, from which our own scripts take them. The scripts impose the crystal's symmetry and the acoustic sum rule, and find the modes."}, "notes": ["Our DFT code calculated the vibrations at Γ by perturbation theory in revPBE, for the relaxed crystal."], "values": {"lowest_optical_vibration_at_Γ_in_cm⁻¹": 131, "highest_vibration_at_Γ_without_the_longitudinal_shift_in_cm⁻¹": 131}, "structure": {"cell": {"a": 5.825}, "sites": [["Na", "4a", 0, 0, 0], ["Cl", "4b", 0.5, 0.5, 0.5]], "relaxed_in": "revPBE", "starting_structure": "a measured one from the Crystallography Open Database"}, "notes_on_the_results": {"notes": ["Optical vibrations at Γ in cm⁻¹: 131 (×3). Its kinetic energy is 61% Na and 39% Cl. In a polar crystal these are the transverse frequencies.", "Each element's frequency in cm⁻¹, if one of its atoms moved in every primitive cell, all in step, with the other atoms held, as a root mean square over sites and directions: Na 102 and Cl 82. The root mean square of all the frequencies at Γ, with the three acoustic ones as zero, is 93 cm⁻¹."]}, "run_times": {"this_calculation": ["Our DFT code, revPBE DFPT Γ-point phonons with their ground state (2 atoms, 6×6×6 k-mesh): 2 s on 4 vCPUs (Intel Xeon)."]}}